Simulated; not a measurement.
{"formula": "V5O12", "space_group": "C2", "property": "orbital make-up of the electronic states", "method": {"name": "r²SCAN+U (U = 1 eV on V), with Löwdin's projections of the states", "program": "our DFT code", "known_error": "In our tests on eleven compounds of Cr to Ni, VASP's U, which acts on other orbitals than our DFT code's, gave the d states 1 to 9 points more of the valence edge, in one made the lowest empty state another band's, and moved the d states' centre up by up to 0.4 eV and the anion's p down by up to 0.6 in the five where those were compared, while another choice of orbitals often changes a share by 10 to 60% of itself."}, "notes": ["Our DFT code projects the states on free atoms' orbitals, made orthogonal by Löwdin's method, and our own script averages over energy, so counts and shares are approximate.", "A shell's centre is the mean energy of the middle 80% of its filled states, over all its element's atoms, and its marks are the means around their 10% and 90% points. Its count includes its share of the bonds, so a formally empty shell has one too.", "What a shell has below the lowest energy that is counted, as in the 2s bands of N, O and F, is left out, so its count can be short.", "Energies are from the valence-band top, and states are counted down to −12 eV. A shell may have gaps between its marks, so its centre is a mean and needn't be a level. Weight in a distant band can pull a mark far out, and the centre too.", "The U lowers the filled states of the shell that it acts on and raises the empty ones, so these figures depend on its size.", "The shares of the highest filled and the lowest empty state are means over any states that are degenerate with them. Those within 0.3 eV can differ, since a flatter band nearby can outweigh that state.", "The rest of the states lies in shells that aren't named, such as most elements' outer s, or in no orbital, as between the atoms. Most metals' empty p shells aren't projected on, so their neighbours' counts and shares take in part of that weight.", "The remaining notes are on the crystal's structure and ground state.", "r²SCAN+U can choose the wrong magnetic order, or give one to a crystal that really has none.", "A U can give moments to a compound with one d electron that really has none, as it does the metal SrVO₃, and VO₂, whose ions really pair."], "caution": "The crystal's structure or ground state is in some doubt; see the notes after the results.", "structure": {"cell": {"a": 10.032, "b": 8.586, "c": 5.86, "beta": 110.25}, "sites": [["V", "2a", 0, 0, 0], ["V", "4c", 0.2001, 0.6615, 0.9807], ["V", "4c", 0.2191, 0.4819, 0.5066], ["O", "4c", 0.0999, 0.9939, 0.3267], ["O", "4c", 0.1244, 0.1659, 0.9512], ["O", "4c", 0.1329, 0.567, 0.6968], ["O", "4c", 0.1332, 0.8423, 0.9565], ["O", "4c", 0.1575, 0.5576, 0.2036], ["O", "4c", 0.1818, 0.302, 0.4836]], "relaxed_in": "r²SCAN+U (U = 1 eV on V)", "starting_structure": "a calculated one from the Alexandria database"}, "values": {"filled_shells": {"V 3d": {"electrons_per_atom": 2.9, "centre_eV": -4.15, "lower_mark_eV": -5.4, "upper_mark_eV": -1.8}, "O 2p": {"electrons_per_atom": 4.7, "centre_eV": -3.29, "lower_mark_eV": -5.2, "upper_mark_eV": -1.5}}, "shares_within_0.3_eV_of_the_valence_band_top_percent": {"V 3d": 69, "O 2p": 29, "the rest": 2}, "shares_within_0.3_eV_of_the_conduction_band_bottom_percent": {"V 3d": 87, "O 2p": 11, "the rest": 3}, "shares_of_the_highest_filled_state_percent": {"V 3d": 65, "O 2p": 33, "the rest": 2}, "shares_of_the_lowest_empty_state_percent": {"V 3d": 90, "O 2p": 8, "the rest": 2}}, "ground_state": {"method": "r²SCAN+U", "program": "our DFT code", "energy_above_hull_meV_per_atom": 48, "magnetic_order": "antiferromagnetic"}, "notes_on_the_results": {"notes": ["The remaining notes are on the crystal's structure and ground state.", "Another structure of this formula, one from the Materials Project in space group P2_1/c, lies 21 meV per atom below the crystal.", "The electrons with a U may settle in several states, and this is the lowest that a search found in this cell."]}, "run_times": {"this_property": ["Our DFT code, r²SCAN+U single point with density of states (34 atoms, 45 k-points, 420-point k-mesh for the density of states, spin-polarised): 8.7 min on 16 vCPUs (AMD EPYC)."]}}